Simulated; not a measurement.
{"formula": "Fe14AlGe", "space_group": "Cmmm", "property": "magnetic ground state among collinear orders", "method": {"name": "r²SCAN", "program": "dft", "known_error": "On metals of V to Ni other than oxides and halides in our tests, it told rightly whether a magnet has a net moment or is an antiferromagnet in 82 of 96, made strong magnets' net moments 14% too large on average, and gave moments to 13 of 22 that have no magnetic order. Its competing phases and elements may have used any of our builds. Put on one zero, their energies agreed within 0.13 meV per atom in nine of ten, but about one magnetic run in fifty ended in another state."}, "notes": ["The moments are spins alone, and a site's is that within a sphere whose radius is about 0.4 of its atom's shortest bond.", "A label such as Fe1 counts that element's sites, in the structure's order.", "Moments that are too large can reverse the polarisation's sign, as they do in iron.", "r²SCAN puts the magnetic metals Cr, Fe and Co too low in energy beside many of their compounds, so one that has been made can seem unstable, most of all where that element is among its competing phases.", "In our tests r²SCAN made most magnetic metals' net moments too large, a few by over half. A weak moment can be several times too large, and even a large one may not be real."], "caution": "Some of these results are doubtful; see the notes after them.", "structure": {"cell": {"a": 5.944, "b": 8.027, "c": 8.004}, "sites": [["Fe", "2a", 0, 0, 0], ["Fe", "2b", 0.5, 0, 0], ["Fe", "4e", 0.25, 0.25, 0], ["Fe", "4f", 0.25, 0.25, 0.5], ["Fe", "8n", 0, 0.252, 0.2543], ["Fe", "8o", 0.2489, 0, 0.2446], ["Al", "2c", 0.5, 0, 0.5], ["Ge", "2d", 0, 0, 0.5]], "relaxed_in": "r²SCAN", "starting_structure": "a calculated one from the Alexandria database"}, "values": {"magnetic_order": "ferromagnetic", "kind_of_order_is_decided_in_this_method": true, "net_moment_μB_per_formula_unit": 35.9, "magnetisation_T": 2.19, "site_moments_μB": {"Fe1": 2.76, "Fe2": 2.75, "Fe3": 2.85, "Fe4": 2.48, "Fe5": 2.75, "Fe6": 2.7, "Al": -0.15, "Ge": -0.11}, "spin_polarisation_at_fermi_level_percent": -34, "list_of_orders": [{"order": "parallel spins", "energy_meV_per_magnetic_atom": 0}, {"order": "spins opposed in none of the Fe1–Fe6 pairs at 2.45 Å, none of the Fe2–Fe6 pairs at 2.46 Å, half of the Fe4–Fe5 pairs at 2.47 Å and none of the Fe4–Fe4 pairs at 2.97 Å", "energy_meV_per_magnetic_atom": 51}, {"order": "spins opposed in none of the Fe1–Fe6 pairs at 2.45 Å, none of the Fe2–Fe6 pairs at 2.46 Å, half of the Fe4–Fe5 pairs at 2.47 Å and all of the Fe4–Fe4 pairs at 2.97 Å", "energy_meV_per_magnetic_atom": 60}, {"order": "spins opposed in all of the Fe1–Fe6 pairs at 2.45 Å, none of the Fe2–Fe6 pairs at 2.46 Å, none of the Fe4–Fe5 pairs at 2.47 Å and none of the Fe4–Fe4 pairs at 2.97 Å", "energy_meV_per_magnetic_atom": 111}]}, "ground_state": {"method": "r²SCAN", "program": "dft", "energy_above_hull_meV_per_atom": 30}, "notes_on_the_results": {"notes": ["By their coarse meshes of k-points, the list's energies can be several meV off.", "The polarisation is averaged over about 0.1 eV, and is negative since it favours the minority spin.", "This is the lowest state found from 39 collinear starts. The list's distances and energies, per Fe, are from rougher runs with fewer k-points, on the structure relaxed from parallel spins. With the two compared states relaxed and with the full k-points, the best other state lies 48 meV per Fe higher. The list leaves out further states, from +94 up."]}}